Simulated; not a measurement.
{"formula": "PdH6C4O4", "space_group": "P2_1/m", "property": "infrared spectrum", "method": {"name": "r²SCAN+rVV10, from the harmonic vibrations at Γ and the Born charges, with the response to a field in r²SCAN", "program": "dft", "known_error": "In our tests of r²SCAN on 200 measured infrared and Raman lines of 41 crystals, half of the frequencies were within 1.6% and nine in ten within 7%, soft ones worst, but no intensity was compared with a measurement."}, "notes": ["By symmetry, the optical modes are 24Ag + 18Bg, seen in Raman spectra alone; and 20Au + 25Bu, seen in infrared spectra alone.", "Only a few kinds of bond are examined in naming a mode's motion, so it may also stretch others.", "The lines are at their harmonic, transverse frequencies, and a negative one is imaginary. Stability away from Γ wasn't calculated. Intensities are areas, averaged over directions and for a mole of the formula as it's written. A relative one has the largest as 100, and is null where symmetry forbids the line. Brackets give the direction of the field that is absorbed. Only the main shares of the kinetic energy are given.", "Harmonic stretches of bonds to H lie several per cent above the real ones."], "caution": "Some of these results are doubtful; see the notes after them.", "structure": {"cell": {"a": 7.353, "b": 5.775, "c": 7.705, "beta": 97.21}, "sites": [["Pd", "2a", 0, 0, 0], ["H", "2e", 0.3534, 0.25, 0.5805], ["H", "2e", 0.543, 0.25, 0.3552], ["H", "4f", 0.1707, 0.0954, 0.46], ["H", "4f", 0.3989, 0.5965, 0.8287], ["C", "2e", 0.1132, 0.25, 0.7005], ["C", "2e", 0.2057, 0.25, 0.5377], ["C", "2e", 0.3344, 0.25, 0.1377], ["C", "2e", 0.5327, 0.25, 0.2124], ["O", "4f", 0.0814, 0.0539, 0.7634], ["O", "4f", 0.2595, 0.0538, 0.1099]], "relaxed_in": "r²SCAN+rVV10", "starting_structure": "a measured one from the Crystallography Open Database"}, "values": {"infrared_active_lines": 45, "strongest_line_cm-1": null, "as_calculated_for_the_unstable_structure": {"strongest_line_cm-1": 1514, "its_intensity_km_per_mol": 1430, "total_intensity_km_per_mol": 3908, "highest_polar_longitudinal_frequency_cm-1": 3181, "lines": [{"frequency_cm-1": -107, "symmetry": "Au (∥ b)", "relative_intensity": 0, "raman_active": false, "kinetic_energy": "H 98%", "motion": "bends C₂H₃O₂ groups"}, {"frequency_cm-1": -100, "symmetry": "Bg", "relative_intensity": null, "raman_active": true, "kinetic_energy": "H 98%", "motion": "bends C₂H₃O₂ groups"}, {"frequency_cm-1": -44, "symmetry": "Bg", "relative_intensity": null, "raman_active": true, "kinetic_energy": "H 83%", "motion": "bends C₂H₃O₂ groups"}, {"frequency_cm-1": 3, "symmetry": "Au (∥ b)", "relative_intensity": 0, "raman_active": false, "kinetic_energy": "H 49%, Pd 25%, O 15%"}, {"frequency_cm-1": 59, "symmetry": "Au (∥ b)", "relative_intensity": 0, "raman_active": false, "kinetic_energy": "Pd 48%, O 23%, C 18%"}, {"frequency_cm-1": 60, "symmetry": "Bg", "relative_intensity": null, "raman_active": true, "kinetic_energy": "O 96%", "motion": "turns C₂H₃O₂ groups"}, {"frequency_cm-1": 85, "symmetry": "Au (∥ b)", "relative_intensity": 0, "raman_active": false, "kinetic_energy": "H 53%, Pd 23%, O 16%"}, {"frequency_cm-1": 99, "symmetry": "Bu (⊥ b)", "relative_intensity": 0, "raman_active": false, "kinetic_energy": "C 65%, H 21%"}, {"frequency_cm-1": 100, "symmetry": "Ag", "relative_intensity": null, "raman_active": true, "kinetic_energy": "O 49%, C 45%", "motion": "shifts C₂H₃O₂ groups"}, {"frequency_cm-1": 103, "symmetry": "Bg", "relative_intensity": null, "raman_active": true, "kinetic_energy": "O 52%, C 38%", "motion": "shifts C₂H₃O₂ groups"}, {"frequency_cm-1": 115, "symmetry": "Bu (⊥ b)", "relative_intensity": 0, "raman_active": false, "kinetic_energy": "C 66%, H 21%"}, {"frequency_cm-1": 117, "symmetry": "Ag", "relative_intensity": null, "raman_active": true, "kinetic_energy": "C 74%, H 23%"}, {"frequency_cm-1": 129, "symmetry": "Bg", "relative_intensity": null, "raman_active": true, "kinetic_energy": "O 53%, C 31%, H 17%", "motion": "shifts C₂H₃O₂ groups"}, {"frequency_cm-1": 140, "symmetry": "Ag", "relative_intensity": null, "raman_active": true, "kinetic_energy": "C 46%, O 31%, H 24%", "motion": "turns C₂H₃O₂ groups"}, {"frequency_cm-1": 156, "symmetry": "Au (∥ b)", "relative_intensity": 0, "raman_active": false, "kinetic_energy": "O 51%, C 33%", "motion": "shifts C₂H₃O₂ groups"}, {"frequency_cm-1": 202, "symmetry": "Bu (⊥ b)", "relative_intensity": 0, "raman_active": false, "kinetic_energy": "Pd 96%"}, {"frequency_cm-1": 204, "symmetry": "Bg", "relative_intensity": null, "raman_active": true, "kinetic_energy": "O 74%, C 16%", "motion": "turns C₂H₃O₂ groups"}, {"frequency_cm-1": 207, "symmetry": "Au (∥ b)", "relative_intensity": 1, "raman_active": false, "kinetic_energy": "O 53%, Pd 24%, C 17%"}, {"frequency_cm-1": 218, "symmetry": "Bg", "relative_intensity": null, "raman_active": true, "kinetic_energy": "O 42%, C 36%, H 22%", "motion": "turns C₂H₃O₂ groups"}, {"frequency_cm-1": 236, "symmetry": "Ag", "relative_intensity": null, "raman_active": true, "kinetic_energy": "O 72%, C 21%"}, {"frequency_cm-1": 237, "symmetry": "Au (∥ b)", "relative_intensity": 0, "raman_active": false, "kinetic_energy": "O 79%", "motion": "turns C₂H₃O₂ groups"}, {"frequency_cm-1": 251, "symmetry": "Bg", "relative_intensity": null, "raman_active": true, "kinetic_energy": "O 49%, C 32%, H 19%", "motion": "turns C₂H₃O₂ groups"}, {"frequency_cm-1": 254, "symmetry": "Bu (⊥ b)", "relative_intensity": 0, "raman_active": false, "kinetic_energy": "O 64%, C 25%"}, {"frequency_cm-1": 273, "symmetry": "Au (∥ b)", "relative_intensity": 1, "raman_active": false, "kinetic_energy": "Pd 47%, O 47%"}, {"frequency_cm-1": 274, "symmetry": "Bu (⊥ b)", "relative_intensity": 0, "raman_active": false, "kinetic_energy": "O 64%, C 23%", "motion": "turns C₂H₃O₂ groups"}, {"frequency_cm-1": 291, "symmetry": "Au (∥ b)", "relative_intensity": 0, "raman_active": false, "kinetic_energy": "O 37%, C 24%, Pd 24%"}, {"frequency_cm-1": 292, "symmetry": "Ag", "relative_intensity": null, "raman_active": true, "kinetic_energy": "C 48%, O 45%", "motion": "shifts C₂H₃O₂ groups"}, {"frequency_cm-1": 312, "symmetry": "Au (∥ b)", "relative_intensity": 0, "raman_active": false, "kinetic_energy": "O 33%, Pd 27%, C 24%"}, {"frequency_cm-1": 335, "symmetry": "Ag", "relative_intensity": null, "raman_active": true, "kinetic_energy": "C 54%, O 38%", "motion": "shifts C₂H₃O₂ groups"}, {"frequency_cm-1": 394, "symmetry": "Bu (⊥ b)", "relative_intensity": 3, "raman_active": false, "kinetic_energy": "Pd 40%, C 36%, O 18%"}, {"frequency_cm-1": 395, "symmetry": "Bu (⊥ b)", "relative_intensity": 4, "raman_active": false, "kinetic_energy": "Pd 40%, C 35%, O 19%"}, {"frequency_cm-1": 567, "symmetry": "Bg", "relative_intensity": null, "raman_active": true, "kinetic_energy": "O 71%, H 18%", "motion": "bends C₂H₃O₂ groups"}, {"frequency_cm-1": 590, "symmetry": "Bg", "relative_intensity": null, "raman_active": true, "kinetic_energy": "O 73%, H 17%", "motion": "bends C₂H₃O₂ groups"}, {"frequency_cm-1": 604, "symmetry": "Ag", "relative_intensity": null, "raman_active": true, "kinetic_energy": "C 50%, H 31%, O 19%", "motion": "bends C₂H₃O₂ groups"}, {"frequency_cm-1": 606, "symmetry": "Au (∥ b)", "relative_intensity": 0, "raman_active": false, "kinetic_energy": "O 69%, H 16%", "motion": "bends C₂H₃O₂ groups"}, {"frequency_cm-1": 613, "symmetry": "Au (∥ b)", "relative_intensity": 0, "raman_active": false, "kinetic_energy": "O 69%, H 16%", "motion": "bends C₂H₃O₂ groups"}, {"frequency_cm-1": 613, "symmetry": "Bu (⊥ b)", "relative_intensity": 0, "raman_active": false, "kinetic_energy": "C 47%, H 30%, O 23%", "motion": "bends C₂H₃O₂ groups"}, {"frequency_cm-1": 622, "symmetry": "Ag", "relative_intensity": null, "raman_active": true, "kinetic_energy": "C 47%, H 28%, O 25%", "motion": "bends C₂H₃O₂ groups"}, {"frequency_cm-1": 626, "symmetry": "Bu (⊥ b)", "relative_intensity": 0, "raman_active": false, "kinetic_energy": "C 48%, H 28%, O 24%", "motion": "bends C₂H₃O₂ groups"}, {"frequency_cm-1": 686, "symmetry": "Ag", "relative_intensity": null, "raman_active": true, "kinetic_energy": "O 67%, C 27%", "motion": "bends C₂H₃O₂ groups"}, {"frequency_cm-1": 695, "symmetry": "Ag", "relative_intensity": null, "raman_active": true, "kinetic_energy": "O 69%, C 24%", "motion": "bends C₂H₃O₂ groups"}, {"frequency_cm-1": 716, "symmetry": "Bu (⊥ b)", "relative_intensity": 4, "raman_active": false, "kinetic_energy": "O 69%, C 23%", "motion": "bends C₂H₃O₂ groups"}, {"frequency_cm-1": 720, "symmetry": "Bu (⊥ b)", "relative_intensity": 3, "raman_active": false, "kinetic_energy": "O 68%, C 24%", "motion": "bends C₂H₃O₂ groups"}, {"frequency_cm-1": 952, "symmetry": "Ag", "relative_intensity": null, "raman_active": true, "kinetic_energy": "O 55%, C 36%", "motion": "stretches C–C"}, {"frequency_cm-1": 959, "symmetry": "Ag", "relative_intensity": null, "raman_active": true, "kinetic_energy": "O 55%, C 36%", "motion": "stretches C–C"}, {"frequency_cm-1": 964, "symmetry": "Bu (⊥ b)", "relative_intensity": 0, "raman_active": false, "kinetic_energy": "O 56%, C 35%", "motion": "stretches C–C"}, {"frequency_cm-1": 964, "symmetry": "Bu (⊥ b)", "relative_intensity": 0, "raman_active": false, "kinetic_energy": "O 57%, C 34%", "motion": "stretches C–C"}, {"frequency_cm-1": 1019, "symmetry": "Bg", "relative_intensity": null, "raman_active": true, "kinetic_energy": "H 62%, C 26%", "motion": "bends C₂H₃O₂ groups"}, {"frequency_cm-1": 1019, "symmetry": "Au (∥ b)", "relative_intensity": 2, "raman_active": false, "kinetic_energy": "H 61%, C 26%", "motion": "bends C₂H₃O₂ groups"}, {"frequency_cm-1": 1037, "symmetry": "Au (∥ b)", "relative_intensity": 0, "raman_active": false, "kinetic_energy": "H 64%, C 24%", "motion": "bends C₂H₃O₂ groups"}, {"frequency_cm-1": 1038, "symmetry": "Bg", "relative_intensity": null, "raman_active": true, "kinetic_energy": "H 65%, C 25%", "motion": "bends C₂H₃O₂ groups"}, {"frequency_cm-1": 1046, "symmetry": "Bu (⊥ b)", "relative_intensity": 1, "raman_active": false, "kinetic_energy": "H 51%, C 47%", "motion": "bends C₂H₃O₂ groups"}, {"frequency_cm-1": 1048, "symmetry": "Ag", "relative_intensity": null, "raman_active": true, "kinetic_energy": "H 51%, C 46%", "motion": "bends C₂H₃O₂ groups"}, {"frequency_cm-1": 1057, "symmetry": "Ag", "relative_intensity": null, "raman_active": true, "kinetic_energy": "H 54%, C 44%", "motion": "bends C₂H₃O₂ groups"}, {"frequency_cm-1": 1058, "symmetry": "Bu (⊥ b)", "relative_intensity": 1, "raman_active": false, "kinetic_energy": "H 54%, C 44%", "motion": "bends C₂H₃O₂ groups"}, {"frequency_cm-1": 1358, "symmetry": "Bu (⊥ b)", "relative_intensity": 0, "raman_active": false, "kinetic_energy": "H 78%, C 19%", "motion": "bends C₂H₃O₂ groups"}, {"frequency_cm-1": 1365, "symmetry": "Ag", "relative_intensity": null, "raman_active": true, "kinetic_energy": "H 79%, C 19%", "motion": "bends C₂H₃O₂ groups"}, {"frequency_cm-1": 1372, "symmetry": "Bu (⊥ b)", "relative_intensity": 2, "raman_active": false, "kinetic_energy": "H 75%, C 20%", "motion": "bends C₂H₃O₂ groups"}, {"frequency_cm-1": 1375, "symmetry": "Ag", "relative_intensity": null, "raman_active": true, "kinetic_energy": "H 68%, C 23%", "motion": "bends C₂H₃O₂ groups"}, {"frequency_cm-1": 1406, "symmetry": "Ag", "relative_intensity": null, "raman_active": true, "kinetic_energy": "C 59%, O 22%, H 19%", "motion": "stretches C–O symmetrically"}, {"frequency_cm-1": 1413, "symmetry": "Bg", "relative_intensity": null, "raman_active": true, "kinetic_energy": "H 84%", "motion": "bends C₂H₃O₂ groups"}, {"frequency_cm-1": 1413, "symmetry": "Bu (⊥ b)", "relative_intensity": 21, "raman_active": false, "kinetic_energy": "C 56%, O 26%, H 18%", "motion": "stretches C–O symmetrically"}, {"frequency_cm-1": 1416, "symmetry": "Bu (⊥ b)", "relative_intensity": 16, "raman_active": false, "kinetic_energy": "C 62%, O 28%", "motion": "stretches C–O symmetrically"}, {"frequency_cm-1": 1418, "symmetry": "Ag", "relative_intensity": null, "raman_active": true, "kinetic_energy": "C 66%, O 32%", "motion": "stretches C–O symmetrically"}, {"frequency_cm-1": 1422, "symmetry": "Au (∥ b)", "relative_intensity": 22, "raman_active": false, "kinetic_energy": "H 90%", "motion": "bends C₂H₃O₂ groups"}, {"frequency_cm-1": 1438, "symmetry": "Au (∥ b)", "relative_intensity": 1, "raman_active": false, "kinetic_energy": "H 89%", "motion": "bends C₂H₃O₂ groups"}, {"frequency_cm-1": 1454, "symmetry": "Bg", "relative_intensity": null, "raman_active": true, "kinetic_energy": "H 91%", "motion": "bends C₂H₃O₂ groups"}, {"frequency_cm-1": 1462, "symmetry": "Ag", "relative_intensity": null, "raman_active": true, "kinetic_energy": "H 94%", "motion": "bends C₂H₃O₂ groups"}, {"frequency_cm-1": 1468, "symmetry": "Bu (⊥ b)", "relative_intensity": 4, "raman_active": false, "kinetic_energy": "H 89%", "motion": "bends C₂H₃O₂ groups"}, {"frequency_cm-1": 1469, "symmetry": "Ag", "relative_intensity": null, "raman_active": true, "kinetic_energy": "H 92%", "motion": "bends C₂H₃O₂ groups"}, {"frequency_cm-1": 1475, "symmetry": "Bu (⊥ b)", "relative_intensity": 8, "raman_active": false, "kinetic_energy": "H 83%", "motion": "bends C₂H₃O₂ groups"}, {"frequency_cm-1": 1507, "symmetry": "Au (∥ b)", "relative_intensity": 72, "raman_active": false, "kinetic_energy": "C 66%, O 24%", "motion": "stretches C–O antisymmetrically"}, {"frequency_cm-1": 1514, "symmetry": "Au (∥ b)", "relative_intensity": 100, "raman_active": false, "kinetic_energy": "C 68%, O 24%", "motion": "stretches C–O antisymmetrically"}, {"frequency_cm-1": 1541, "symmetry": "Bg", "relative_intensity": null, "raman_active": true, "kinetic_energy": "C 62%, O 22%, H 15%", "motion": "stretches C–O antisymmetrically"}, {"frequency_cm-1": 1610, "symmetry": "Bg", "relative_intensity": null, "raman_active": true, "kinetic_energy": "C 67%, O 26%", "motion": "stretches C–O antisymmetrically"}, {"frequency_cm-1": 3026, "symmetry": "Ag", "relative_intensity": null, "raman_active": true, "kinetic_energy": "H 96%", "motion": "stretches C–H"}, {"frequency_cm-1": 3027, "symmetry": "Bu (⊥ b)", "relative_intensity": 0, "raman_active": false, "kinetic_energy": "H 96%", "motion": "stretches C–H"}, {"frequency_cm-1": 3048, "symmetry": "Ag", "relative_intensity": null, "raman_active": true, "kinetic_energy": "H 96%", "motion": "stretches C–H"}, {"frequency_cm-1": 3049, "symmetry": "Bu (⊥ b)", "relative_intensity": 0, "raman_active": false, "kinetic_energy": "H 96%", "motion": "stretches C–H"}, {"frequency_cm-1": 3119, "symmetry": "Ag", "relative_intensity": null, "raman_active": true, "kinetic_energy": "H 92%", "motion": "stretches C–H antisymmetrically"}, {"frequency_cm-1": 3120, "symmetry": "Bu (⊥ b)", "relative_intensity": 0, "raman_active": false, "kinetic_energy": "H 92%", "motion": "stretches C–H antisymmetrically"}, {"frequency_cm-1": 3138, "symmetry": "Ag", "relative_intensity": null, "raman_active": true, "kinetic_energy": "H 92%", "motion": "stretches C–H antisymmetrically"}, {"frequency_cm-1": 3138, "symmetry": "Bu (⊥ b)", "relative_intensity": 0, "raman_active": false, "kinetic_energy": "H 92%", "motion": "stretches C–H antisymmetrically"}, {"frequency_cm-1": 3166, "symmetry": "Bg", "relative_intensity": null, "raman_active": true, "kinetic_energy": "H 90%", "motion": "stretches C–H antisymmetrically"}, {"frequency_cm-1": 3167, "symmetry": "Au (∥ b)", "relative_intensity": 0, "raman_active": false, "kinetic_energy": "H 90%", "motion": "stretches C–H antisymmetrically"}, {"frequency_cm-1": 3180, "symmetry": "Bg", "relative_intensity": null, "raman_active": true, "kinetic_energy": "H 91%", "motion": "stretches C–H antisymmetrically"}, {"frequency_cm-1": 3181, "symmetry": "Au (∥ b)", "relative_intensity": 0, "raman_active": false, "kinetic_energy": "H 91%", "motion": "stretches C–H antisymmetrically"}]}}, "ground_state": {"method": "r²SCAN+rVV10", "program": "dft", "energy_above_hull_meV_per_atom": 184, "magnetic_order": "none"}, "notes_on_the_results": {"notes": ["No line or strength counts as a value, since the structure is unstable.", "The Born charges, as means over directions and each element's atoms, are 1.50 for Pd, 0.05 for H, 0.73 for C and −1.18 for O. A line's dipole needn't follow from the mean Born charges, since their principal values run from 0.70 to 2.28 for Pd, from −0.44 to 3.40 for C and from −2.35 to −0.30 for O.", "An imaginary frequency means that in r²SCAN+rVV10 the crystal would distort along that vibration. Moving the atoms along the vibration at 107i cm⁻¹ would lower the space group to P2_1.", "The remaining notes are on the crystal's structure and ground state.", "Its volume ends 6% smaller than in the measured structure from which it began. The calculation leaves out thermal and zero-point expansion.", "In our tests on compounds of Rh, Ir, Pd, Pt or Au with oxygen or a halogen, so narrow a gap in r²SCAN+rVV10 was typically 45 to 65% narrower than HSE06's, which may itself be too wide."]}, "run_times": {"this_property": ["r²SCAN+rVV10 finite-difference Γ-point phonons with their ground state (30 atoms, 72 k-points): 4.2 min on 16 vCPUs (AMD EPYC).", "r²SCAN DFPT permittivity and Born charges with their ground state (30 atoms, 72 k-points, further k-points of its own for the field's response): 85 s on 16 vCPUs (AMD EPYC).", "Together these used 90 vCPU-minutes."]}}